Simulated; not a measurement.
{"formula": "Y3Co3Ru", "space_group": "Cmcm", "property": "altermagnetism and spin splitting", "method": {"name": "r²SCAN", "program": "dft", "known_error": "Its classing of a given order agreed with a second analysis for all 137 antiferromagnets in our tests, so it is as sure as the calculated order and structure."}, "notes": ["The remaining notes are on the crystal's structure and ground state.", "r²SCAN puts the magnetic metals Cr, Fe and Co too low in energy beside many of their compounds, so one that has been made can seem unstable, most of all where that element is among its competing phases.", "r²SCAN can give a metal moments that are too large, or that the real one lacks, and can choose the wrong order."], "caution": "The crystal's structure or ground state is in some doubt; see the notes after the results.", "values": {"is_altermagnet": false, "largest_spin_moment_within_a_sphere_μB": 1.61, "best_other_order_less_best_altermagnet_meV_per_magnetic_atom": -97}, "structure": {"cell": {"a": 4.235, "b": 10.112, "c": 12.453}, "sites": [["Y", "4c", 0, 0.0227, 0.25], ["Y", "8f", 0, 0.2708, 0.6042], ["Co", "4c", 0, 0.3331, 0.25], ["Co", "8f", 0, 0.438, 0.0875], ["Ru", "4a", 0, 0, 0]], "relaxed_in": "r²SCAN", "starting_structure": "a calculated one from the Alexandria database"}, "ground_state": {"method": "r²SCAN", "program": "dft", "energy_above_hull_meV_per_atom": 63, "magnetic_order": "antiferromagnetic"}, "notes_on_the_results": {"notes": ["In the calculated order, spins are parallel out to 4.81 Å, and opposed in all of the Co2–Co2 pairs at 4.87 Å and in none at 4.93 Å. An element's sites are numbered as they come in the structure. The real crystal's pattern can be another.", "It isn't an altermagnet, since a translation takes one spin's atoms to the other's, which makes the two spins' bands the same at every k-point. Of the orders that were searched, the best altermagnet lies 97 meV per Co higher. That compares the best order of each sort on the structure and k-points of the search's rougher runs, and so leaves out what each gains by relaxing.", "The remaining notes are on the crystal's structure and ground state.", "The ground state leaves out spin–orbit coupling, which is strong on Ru, and can change or remove the moments, and with them the order and any gap."]}}